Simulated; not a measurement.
{"fragment": "CH3C(CH2)CH3", "formula": "C4H8", "face": "Ru(10-15)", "about": "Part of a network of reactions for the thermal atomic layer deposition of Ru on itself. The slab was cut from the crystal at rev-vdW-DF2's lattice (a = 2.711, c = 4.276 Å), and is 7.2 Å thick, with its lowest 50% of atoms held. It has narrow (0001) terraces, between steps of both close-packed sorts. In rev-vdW-DF2's tests of this slab with Cl, CO and an adatom, a finer k-mesh than the energies' moved an energy of adsorption by up to 0.01 eV (0.6%), a wider cell (where the site was the same) by 0.01 eV (0.6%), and more held layers by 0.13 eV (7.0%), where the percentages are of those energies' mean size.", "method": "Plane-wave PAW DFT. rev-vdW-DF2 made the structures and vibrations, from starts that learned potentials proposed, and r²SCAN+rVV10, optB88-vdW and RPBE are single points on those structures. optB88-vdW is close kin to rev-vdW-DF2, so their agreement shows little, and RPBE has no dispersion, so it binds large fragments too weakly. A star marks what is adsorbed. Each fragment is alone in its cell on a clean face, where a film that grows is crowded and rough. Energies are electronic, with no zero-point energy unless they say so. The slab is Ru80, with its lowest 40 atoms held, in a cell of 1.35 nm² by 25 Å, with a dipole correction. Its k-mesh is 2×2 shifted for structures and 3×3 for energies, which are extrapolated from a Gaussian smearing of 0.2 eV. Each energy had a search for lower electronic states. rev-vdW-DF2's also tested for a magnet, and the other methods have spin only where it found one. Free molecules and solids were relaxed in rev-vdW-DF2 too, in cells and meshes of their own, and each method has one cutoff for them and the slab. Atoms count as bonded within 1.22 times the sum of their covalent radii plus 0.1 Å, and hollows of different stacking aren't told apart. Wavenumbers are with the slab held still, so by the reduced mass the stretch of a bond to one of its atoms is too low, by up to about half where that atom is much the lighter.", "search": "The learned potential PET-MAD relaxed 112 starts, which were made by docking it at random sites. It then tried 64 changes to the lowest. Another learned potential relaxed 144 more starts. DFT relaxed 5 of the proposed structures.", "known_errors": ["Against 9 binding energies of H, O and small molecules on Ru, Rh and Ir, derived from measurements, the mean absolute error was 0.33 eV (29% of the mean size) in rev-vdW-DF2, 0.49 (43%) in r²SCAN+rVV10, 0.33 (29%) in optB88-vdW and 0.29 (25%) in RPBE. In rev-vdW-DF2, all of them were too strong. RPBE's error is mostly that of NH₃ and two alkanes, which it binds too weakly or not at all. In rev-vdW-DF2, 7 differences between them of over 0.2 eV (0.61 on average) were 25% off, and 100% had the right sign. So rev-vdW-DF2 missed our pass mark (0.2 eV and 25%, with differences under 50% off and 85% right in sign). Trends between faces are barely tested. No measured case had a halogen, a precursor or a large ligand, or was on Mo or a compound.", "A random 75 early fragments were searched again, about three times as hard and from another seed. In rev-vdW-DF2 that found a state over 0.1 eV lower (3% of a mean formation energy) in 6 of them, by at most 0.8 eV. The larger ones among them had had about 50 to 65 starts on PET-MAD, where later ones have 112."], "adsorption_energy_eV": {"reaction": "CH3C(CH2)CH3(g) → CH3C(CH2)CH3*", "rev-vdW-DF2": -1.8, "r²SCAN+rVV10": -2.09, "optB88-vdW": -1.77, "RPBE": -0.7, "range": "1.39 eV, 87% of their mean size (0.32 eV without RPBE)", "signs": "agree"}, "formation_energy_eV": {"reaction": "4 CH4(g) → CH3C(CH2)CH3* + 4 H2(g)", "rev-vdW-DF2": 1.5, "r²SCAN+rVV10": 1.61, "optB88-vdW": 1.5, "RPBE": 2.98, "range": "1.48 eV, 78% of their mean size (0.11 eV without RPBE)", "signs": "agree"}, "desorption": {"about": "Whole, by detailed balance with an ideal gas, assuming that every collision sticks with no barrier, on 15 sites a nm². It may react sooner. The adsorbate's atoms vibrate harmonically on a rigid slab, with imaginary modes and those under 50 cm⁻¹ raised to that, which understates the entropy of what is loosely bound.", "°C": [200, 300, 400], "rev-vdW-DF2_zero_point_change_on_adsorbing_eV": -0.02, "free_energy_of_adsorption_at_10_Pa_eV": {"rev-vdW-DF2": [-0.56, -0.3, -0.05], "r²SCAN+rVV10": [-0.85, -0.59, -0.34], "optB88-vdW": [-0.53, -0.27, -0.01], "RPBE": [0.54, 0.8, 1.05]}, "log10_rate_constant_per_s": {"rev-vdW-DF2": [-1.9, 1.3, 3.6], "r²SCAN+rVV10": [-5.1, -1.2, 1.4], "optB88-vdW": [-1.6, 1.6, 3.8], "RPBE": [9.8, 11.0, 11.8], "range": [14.9, 12.2, 10.4], "range_without_RPBE": [3.5, 2.8, 2.4]}}, "in_rev-vdW-DF2": {"bonded": "C to 2 Ru; C to 1 Ru", "bonds_to_the_slab_Å": {"C1–Ru(s)": [2.21, 2.44], "C4–Ru(s)": [2.16]}, "own_bonds_Å": {"C1–C4": 1.44, "C4–C5": 1.51, "C4–C9": 1.51}, "bader_charge_e": -0.22, "bader_charges_e": {"C1": -0.23, "C4": -0.08, "C5": 0.01, "C9": 0.02}, "work_function_eV": {"clean": 4.87, "with_it": 4.43}, "d_band_centre_of_the_bonded_atoms_when_clean_eV": -1.32, "largest_move_of_a_slab_atom_Å": 0.07, "wavenumbers_cm-1": "61 67 84 163 195 222 248 350 374 400 468 710 765 911 937 948 981 1004 1034 1216 1274 1333 1349 1371 1392 1413 1421 1439 2647 2781 2888 2898 2961 2998 3010 3054", "poses_and_their_eV_above_it_on_the_structures_mesh": [["C to 2 Ru; C to 1 Ru", 0.0], ["C to 2 Ru; C to 1 Ru", 0.11]], "structure_Å": "C1 0.00 0.00 1.77; H2 1.00 0.14 2.18; H3 -0.37 -1.06 1.91; C4 -0.99 1.03 1.95; C5 -0.58 2.33 2.62; H6 -0.84 2.31 3.70; H7 0.49 2.53 2.53; H8 -1.15 3.19 2.20; C9 -2.44 0.65 2.18; H10 -3.12 1.45 1.85; H11 -2.60 0.50 3.27; H12 -2.71 -0.27 1.66; Ru(s) -0.32 1.14 -0.09; Ru(s) -0.02 -1.54 -0.11"}, "run_times": ["a search for a fragment's poses with the learned potential PET-MAD (92 atoms): 849 s on 16 vCPUs (Intel Xeon).", "relaxations with a learned potential, and not DFT (92 atoms): 25 s on one shared H100.", "rev-vdW-DF2 relaxation of a slab, 6 runs (80 to 92 atoms): 45 to 1,361 s each on 16 vCPUs (AMD EPYC, Intel Xeon).", "rev-vdW-DF2 single point on a slab, with a search for lower electronic states, 3 runs (80 to 92 atoms): 31 to 1,436 s each on 16 vCPUs (AMD EPYC, Intel Xeon).", "r²SCAN+rVV10 single point on a slab, with a search for lower electronic states, 2 runs (80 to 92 atoms): 170 to 707 s each on 16 vCPUs (AMD EPYC, Intel Xeon).", "optB88-vdW single point on a slab, with a search for lower electronic states, 2 runs (80 to 92 atoms): 45 to 171 s each on 16 vCPUs (AMD EPYC, Intel Xeon).", "RPBE single point on a slab, with a search for lower electronic states, 2 runs (80 to 92 atoms): 39 to 129 s each on 16 vCPUs (AMD EPYC, Intel Xeon).", "rev-vdW-DF2 force constants of an adsorbate by finite differences in the DFT code, 2 runs (92 atoms): 904 to 1,230 s each on 16 vCPUs (AMD EPYC, Intel Xeon)."]}